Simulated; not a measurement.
{"formula": "TaN", "space_group": "P-6m2", "property": "Seebeck coefficient against doping and temperature", "of": {"carriers": "holes"}, "method": {"name": "Boltzmann equation at a constant relaxation time, on HSE06's bands with spin–orbit coupling, as our own script fitted them to its levels and r²SCAN's", "program": "The DFT code and BoltzTraP2 26.3.1", "known_error": "In our tests on five undoped semimetals at 300 K, it had the wrong sign in two, and missed the measured coefficients by 8 to 79 μV/K, while it gave another, Fe₂VAl, a false gap of about 1 eV. In later tests with the DFT code on ScAs and WSi₂, whose bands overlap by over 1 eV, it had the right signs, and missed their small coefficients by up to 7 μV/K. Our only test on a doped crystal whose bands overlap by over 0.1 eV in r²SCAN was Cu₃SbSe₄, which is really a semiconductor, and there it missed measured coefficients by up to 370 μV/K."}, "notes": ["BoltzTraP2 interpolated the bands from 345 k-points that symmetry leaves distinct, and misses further points near the edges by about 5 meV.", "Each mass is that of one parabolic band with as many holes and the same conductivity or Seebeck coefficient. Those are of the holes alone, and count the undoped crystal's own among them.", "The values without an axis are for grains of all orientations side by side.", "While one sign of carrier conducts, the coefficient depends on how the relaxation time changes with energy, and not on its length. The second set of values has scattering in proportion to the density of states, which in doped crystals missed measurements by more, nearly always falling short, and sometimes had the wrong sign. Among undoped semimetals it had the measured sign in CoSi, NbP, NbAs, TaAs and ScAs, but on r²SCAN's bands not in Fe₂VAl.", "Doping only moves the Fermi level in the static crystal's bands, which is crude at 10²¹ per cm³. Phonon drag and polarons are left out, and whether the crystal can be so doped or so heated isn't calculated.", "The remaining notes are on the crystal's structure and ground state.", "A real form can lie above another if it is made at high pressure or temperature. DFT can also misrank two forms, as r²SCAN puts rutile above anatase, and hcp Co above bcc."], "caution": "Some of these results are doubtful; see the notes after them.", "values": {"net_doping_per_cm3": [1e+18, 1e+19, 1e+20, 1e+21], "seebeck_coefficient_microvolt_per_K": {"300 K": [5, 25, 37, null], "600 K": [31, 45, 70, null], "900 K": [52, 61, 94, null]}, "seebeck_coefficient_with_scattering_by_density_of_states_microvolt_per_K": {"300 K": [31, 15, 2, null], "600 K": [22, 16, -1, null], "900 K": [21, 18, 2, null]}, "seebeck_coefficient_by_axis_microvolt_per_K": {"a": {"300 K": [-6, 23, 39, null], "600 K": [20, 38, 75, null], "900 K": [42, 53, 99, null]}, "c": {"300 K": [24, 30, 32, null], "600 K": [55, 61, 61, null], "900 K": [72, 76, 83, null]}}, "conductivity_over_relaxation_time_1e18_per_ohm_m_s": {"300 K": [3.3, 3.5, 15, null], "600 K": [5.4, 5.7, 15, null], "900 K": [8.4, 8.7, 15, null]}, "conductivity_over_relaxation_time_by_axis_1e18_per_ohm_m_s": {"a": {"300 K": [3.2, 3.4, 16, null], "600 K": [5.4, 5.7, 15, null], "900 K": [8.7, 9.0, 16, null]}, "c": {"300 K": [3.5, 3.8, 15, null], "600 K": [5.4, 5.7, 14, null], "900 K": [7.9, 8.2, 14, null]}}, "undoped_seebeck_coefficient_microvolt_per_K": {"300 K": 2, "600 K": 30, "900 K": 51}, "undoped_seebeck_coefficient_with_scattering_by_density_of_states_microvolt_per_K": {"300 K": 32, "600 K": 23, "900 K": 22}, "undoped_seebeck_coefficient_by_axis_microvolt_per_K": {"a": {"300 K": -9, "600 K": 18, "900 K": 41}, "c": {"300 K": 24, "600 K": 54, "900 K": 72}}, "undoped_conductivity_over_relaxation_time_1e18_per_ohm_m_s": {"300 K": 3.2, "600 K": 5.4, "900 K": 8.4}, "undoped_conductivity_over_relaxation_time_by_axis_1e18_per_ohm_m_s": {"a": {"300 K": 3.2, "600 K": 5.4, "900 K": 8.7}, "c": {"300 K": 3.4, "600 K": 5.3, "900 K": 7.8}}, "undoped_carriers_of_each_sign_per_cm3": {"300 K": 1.1e+19, "600 K": 2.3e+19, "900 K": 4.2e+19}, "fermi_level_below_the_valence_band_top_eV": {"300 K": [0.22, 0.25, 0.51, null], "600 K": [0.29, 0.3, 0.5, null], "900 K": [0.33, 0.35, 0.48, null]}, "conductivity_mass_in_electron_masses": {"300 K": [0.11, 0.12, 0.18, null], "600 K": [0.14, 0.14, 0.19, null], "900 K": [0.17, 0.17, 0.2, null]}, "seebeck_mass_in_electron_masses": {"300 K": [0.082, 0.088, 0.26, null], "600 K": [0.13, 0.14, 0.26, null], "900 K": [0.19, 0.2, 0.28, null]}, "highest_power_factor_over_relaxation_time_1e10_W_per_m_K2_s": {"300 K": 2.3, "600 K": 8.9, "900 K": 20}, "doping_at_that_power_factor_per_cm3": {"300 K": 2e+20, "600 K": 3e+20, "900 K": 3e+20}, "seebeck_coefficient_at_that_power_factor_microvolt_per_K": {"300 K": 28, "600 K": 54, "900 K": 78}, "overlap_of_these_bands_eV": 0.18}, "structure": {"cell": {"a": 2.936, "c": 2.885}, "sites": [["Ta", "1a", 0, 0, 0], ["N", "1d", "1/3", "2/3", 0.5]], "relaxed_in": "r²SCAN", "starting_structure": "a measured one from the Crystallography Open Database"}, "ground_state": {"method": "r²SCAN", "program": "dft", "energy_above_hull_meV_per_atom": 22, "magnetic_order": "none"}, "notes_on_the_results": {"notes": ["The bands are r²SCAN's, corrected by a fit to HSE06's own levels at 100 k-points. Near the edges the fit misses a point that is left out of it by about 12 meV, on average.", "The bands have an overlap of 0.18 eV, against an overlap of 0.23 eV in r²SCAN with spin–orbit coupling. A narrow gap or an overlap can change much with the method, and these results with it.", "Within 0.3 eV of their top, the valence bands have maxima at a point near k = (0, 0, 0.33) (2 valleys, with one spin). Here k is in the reciprocal axes of the conventional cell. Valleys with a barrier of under 15 meV between them count as one. Where the coupling parts the spins, a valley that is named for a point may lie beside it.", "If the real crystal has a gap, even HSE06 may leave it too narrow or closed, since the structure was relaxed without one, which can move the bonds that set it.", "The undoped crystal's own electrons and holes change the coefficient by 10 μV/K or more up to 10¹⁹ per cm³ at 300 K, up to 10¹⁹ at 600 K and up to 10¹⁹ at 900 K, and the second set's often at heavier doping and lower temperature too. Those values hang on the overlap, and on giving electrons and holes the same relaxation time.", "The undoped values hang on the overlap, and the coefficient above all on the assumption that electrons and holes have the same relaxation time.", "A null Seebeck coefficient at one doping is where the Fermi level would lie over 0.5 eV beyond the overlap, which wasn't calculated.", "The highest power factor is sought among the dopings of 10¹⁷ to 10²¹ per cm³ that give the coefficient the carriers' own sign, and leave the Fermi level within 0.5 eV of the overlap. At 600 and 900 K it is still rising at one of those limits. At 300, 600 and 900 K its coefficient is under 100 μV/K in size, so the carriers' own conduction of heat would leave a poor thermoelectric.", "The remaining notes are on the crystal's structure and ground state.", "The crystal lies 22 meV per atom above another structure of this formula, a measured one (COD 2106407) in space group P-62m."]}, "run_times": {"this_property": ["r²SCAN+SOC single point with band energies, 5 runs (2 atoms, 14×14×14 k-mesh): from 9 s (bands at 8 k-points) to 15 s (bands at 162 k-points) on 4 vCPUs (AMD EPYC), summing to 62 s.", "Gaussian-process model of a hybrid's correction to the bands, 4 runs: 1 to 2 s each on 4 vCPUs (Intel Xeon), summing to 5 s.", "HSE06+SOC single point with band energies, 3 runs (2 atoms, 7×7×7 k-mesh, light settings): from 83 s (bands at 20 k-points) to 99 s (bands at 28 k-points) on 16 vCPUs, summing to 4.5 min.", "BoltzTraP2, band interpolation and Boltzmann transport (2 atoms, 6 bands, 345 irreducible k-points): 16 s on 4 vCPUs (Intel Xeon).", "BoltzTraP2, band interpolation and search for valleys (2 atoms, 6 bands, 345 irreducible k-points): 12 s on 4 vCPUs (Intel Xeon).", "Together these used 78 vCPU-minutes."]}}